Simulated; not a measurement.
{"formula": "MgZnSe2", "space_group": "I-42d", "property": "orbital make-up of the electronic states", "method": {"name": "r²SCAN+rVV10, with Löwdin's projections of the states", "program": "our DFT code", "known_error": "In our tests on 61 crystals, our DFT code and VASP agreed within 0.05 eV on a centre and 1 point on a share nine times in ten, but another choice of orbitals often changes a share by 10 to 60% of itself, and typically moves a centre by 0.1 eV, or by 0.3 for an early metal's d and 0.7 for a metal's p."}, "notes": ["Our DFT code projects the states on free atoms' orbitals, made orthogonal by Löwdin's method, and our own script averages over energy, so counts and shares are approximate.", "A shell's centre is the mean energy of the middle 80% of its filled states, over all its element's atoms, and its marks are the means around their 10% and 90% points. Its count includes its share of the bonds, so a formally empty shell has one too.", "In our tests against measurement (in arXiv:1505.05245 and arXiv:2007.11150), r²SCAN put the d states of Zn and Cd 1.6 to 3.2 eV too high.", "Energies are from the valence-band top, and states are counted down to −17 eV. A shell may have gaps between its marks, so its centre is a mean and needn't be a level. Weight in a distant band can pull a mark far out, and the centre too.", "The shares of the highest filled and the lowest empty state are means over any states that are degenerate with them. Those within 0.3 eV can differ, since a flatter band nearby can outweigh that state.", "These states are calculated without spin–orbit coupling, which would split Se 4p.", "The remaining notes are on the crystal's structure and ground state.", "The gap in r²SCAN+rVV10 is typically 20 to 30% too narrow, by our tests."], "caution": "Some of these results are doubtful; see the notes after them.", "values": {"filled_shells": {"Zn 3d": {"electrons_per_atom": 10.0, "centre_eV": -5.97, "lower_mark_eV": -6.1, "upper_mark_eV": -5.6}, "Se 4p": {"electrons_per_atom": 5.3, "centre_eV": -1.89, "lower_mark_eV": -4.2, "upper_mark_eV": -0.6}}, "shares_within_0.3_eV_of_the_valence_band_top_percent": {"Se 4p": 93, "Zn 3d": 4, "the rest": 3}, "shares_within_0.3_eV_of_the_conduction_band_bottom_percent": {"Se 4p": 7, "the rest": 93}, "shares_of_the_highest_filled_state_percent": {"Se 4p": 94, "Zn 3d": 4, "the rest": 2}, "shares_of_the_lowest_empty_state_percent": {"Se 4p": 1, "the rest": 99}}, "structure": {"cell": {"a": 5.8, "c": 11.514}, "sites": [["Mg", "4a", 0, 0, 0], ["Zn", "4b", 0, 0, 0.5], ["Se", "8d", 0.2657, 0.25, 0.125]], "relaxed_in": "r²SCAN+rVV10", "starting_structure": "a calculated one from the Alexandria database"}, "ground_state": {"method": "r²SCAN+rVV10", "program": "our DFT code", "energy_above_hull_meV_per_atom": 25, "magnetic_order": "none"}, "notes_on_the_results": {"notes": ["The rest of the states lies in shells that aren't named, such as most elements' outer s, or in no orbital, as between the atoms. At the conduction-band bottom it is so large that the named shells are a poor description. Most metals' empty p shells aren't projected on, so their neighbours' counts and shares take in part of that weight."]}, "run_times": {"this_property": ["Our DFT code, r²SCAN+rVV10 single point with density of states (8 atoms, 5×5×5 k-mesh, 11×11×11 k-mesh for the density of states): 20 s on 16 vCPUs (AMD EPYC)."]}}